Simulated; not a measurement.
{"formula": "CaCoGa3", "space_group": "I4mm", "property": "orbital make-up of the electronic states", "method": {"name": "r²SCAN, with Löwdin's projections of the states", "program": "our DFT code", "known_error": "In our tests on 61 crystals, our DFT code and VASP agreed within 0.05 eV on a centre and 1 point on a share nine times in ten, but another choice of orbitals often changes a share by 10 to 60% of itself, and typically moves a centre by 0.1 eV, or by 0.3 for an early metal's d and 0.7 for a metal's p."}, "notes": ["Our DFT code projects the states on free atoms' orbitals, made orthogonal by Löwdin's method, and our own script averages over energy, so counts and shares are approximate.", "A shell's centre is the mean energy of the middle 80% of its filled states, over all its element's atoms, and its marks are the means around their 10% and 90% points. Its count includes its share of the bonds, so a formally empty shell has one too.", "Energies are from the Fermi level, and states are counted down to −12 eV, or −17 for Ga 4s and Ga 4p. A shell may have gaps between its marks, so its centre is a mean and needn't be a level. Weight in a distant band can pull a mark far out, and the centre too.", "Densities of states are of both spins, and are converged to about 5%, except beside narrow peaks and in dips. Those at the Fermi level are averaged over about 0.1 eV, so beside a steep edge they take in its tail.", "The rest of the states lies in shells that aren't named, such as most elements' outer s, or in no orbital, as between the atoms. Most metals' empty p shells aren't projected on, so their neighbours' counts and shares take in part of that weight.", "The empty d shell of Ca is projected on for the shares, and not for the counts.", "The d shell of Ca is wide enough to take in part of the neighbours' states, so its weight at the Fermi level can be too high.", "The remaining notes are on the crystal's structure and ground state.", "r²SCAN puts the magnetic metals Cr, Fe and Co too low in energy beside many of their compounds, so one that has been made can seem unstable, most of all where that element is among its competing phases."], "caution": "The crystal's structure or ground state is in some doubt; see the notes after the results.", "structure": {"cell": {"a": 4.196, "c": 10.244}, "sites": [["Ca", "2a", 0, 0, 0], ["Co", "2a", 0, 0, 0.3681], ["Ga", "2a", 0, 0, 0.5941], ["Ga", "4b", 0, 0.5, 0.2607]], "relaxed_in": "r²SCAN", "starting_structure": "a calculated one from the Alexandria database"}, "values": {"filled_shells": {"Co 3d": {"electrons_per_atom": 8.0, "centre_eV": -1.45, "lower_mark_eV": -2.8, "upper_mark_eV": -0.4}, "Ga 4s": {"electrons_per_atom": 1.2, "centre_eV": -6.19, "lower_mark_eV": -9.4, "upper_mark_eV": -2.4}, "Ga 4p": {"electrons_per_atom": 2.3, "centre_eV": -3.02, "lower_mark_eV": -7.6, "upper_mark_eV": -0.5}}, "states_at_the_fermi_level_per_eV_per_atom": 0.59, "mean_states_per_eV_per_atom_in_ranges_from_the_fermi_level": {"−1.5 to 0 eV": 0.9, "−0.3 to 0 eV": 0.73, "0 to 0.3 eV": 0.53, "0 to 1.5 eV": 0.42}, "shares_at_the_fermi_level_percent": {"Co 3d": 43, "Ga 4p": 36, "Ca 3d": 13, "Ga 4s": 4, "the rest": 4}, "states_at_the_fermi_level_per_eV_per_atom_of_its_element": {"Ca 3d": 0.37, "Co 3d": 1.28, "Ga 4s": 0.042, "Ga 4p": 0.35}}, "ground_state": {"method": "r²SCAN", "program": "our DFT code", "energy_above_hull_meV_per_atom": 132, "magnetic_order": "antiferromagnetic"}, "notes_on_the_results": {"notes": ["Within 1.5 eV of the Fermi level the density of states, per eV and atom and averaged over about 0.1 eV, is highest (1.15) at −1.00 eV. It stays above half of that from −2.98 to +0.03 eV, which reaches beyond those 1.5 eV. Within 1.5 eV of the Fermi level it is lowest (0.26) at the upper end of that range.", "The remaining notes are on the crystal's structure and ground state.", "DFT often gives a metal weak moments that the real one lacks, so this one's may not be real."]}, "run_times": {"this_property": ["Our DFT code, r²SCAN single point with density of states, 2 runs (10 atoms, 294 k-points, 1,859-point k-mesh for the density of states, spin-polarised): 62 to 68 s each on 16 vCPUs (AMD EPYC).", "Of these, the runs added for the analysis of the shells (methods run: r²SCAN) used 17 vCPU-minutes.", "Of these, the runs added for the analysis of the Fermi level (methods run: r²SCAN) used 18 vCPU-minutes.", "A calculation may also rest on runs that weren't added for it."]}}